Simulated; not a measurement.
{"formula": "CaMgAg", "space_group": "Pnma", "property": "Bader charges", "method": {"name": "r²SCAN, with Bader's analysis of the density", "program": "our DFT code", "known_error": "In our tests on over 100 crystals, our DFT code's and VASP's mean charges of an element differed by 0.01 e in the median, and by about 0.3 e at most, in perchlorates, where our DFT code's match a calculation with all the electrons."}, "notes": ["A Bader charge is not an oxidation state: in a salt it's usually smaller, and in an alloy it also counts how the atoms share the space.", "Our own script averages the atoms' charges, and gives any maximum of the density on a bond between two like atoms of a non-metal or metalloid to those atoms.", "Electrons between the atoms, as in an electride, count as an atom's unless the density has a maximum there."], "values": {"mean_charges_e": {"Ca": 1.34, "Mg": 1.14, "Ag": -2.48}, "mean_basin_volumes_Å3": {"Ca": 16.0, "Mg": 11.8, "Ag": 46.7}}, "structure": {"cell": {"a": 7.489, "b": 4.503, "c": 8.83}, "sites": [["Ca", "4c", 0.0355, 0.25, 0.1763], ["Mg", "4c", 0.1381, 0.25, 0.5589], ["Ag", "4c", 0.2656, 0.25, 0.8718]], "relaxed_in": "r²SCAN", "starting_structure": "a calculated one from the Materials Cloud three-dimensional crystals database, as copied in the data set Massive Atomic Diversity"}, "ground_state": {"method": "r²SCAN", "program": "our DFT code", "energy_above_hull_meV_per_atom": 0, "magnetic_order": "none"}, "run_times": {"this_property": ["Our DFT code, r²SCAN single point with Bader charges (12 atoms, 320 k-points): 9 s on 16 vCPUs (AMD EPYC)."]}}